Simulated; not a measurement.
{"property": "capture of carriers at a defect's level", "host": "wurtzite AlN", "formula": "AlN", "space_group": "P6_3mc", "defect": "Os on a site of Al", "symbol": "Os_Al", "level": "(-1/-2)", "series": ["Capture at the levels of Os_Al in wurtzite AlN", "Capture at the (-1/-2) level of Os_Al in wurtzite AlN, alone and with a neighbouring defect", "Capture at the (-1/-2) level of defects on a site of Al in wurtzite AlN", "Capture at the (-1/-2) level of Os on a cation's site, in several hosts"], "method": "Every value is calculated by DFT, and not measured, in our plane-wave PAW DFT code. Each is under its method's name: the screened hybrid HSE06; DD-r²SCAN, which is r²SCAN with a share of 1/ε∞ = 0.236 of unscreened exact exchange; the middle-range hybrid HISS; or plain r²SCAN, whose gap is too narrow. The cell has 160 sites, on r²SCAN's lattice, with one mean-value k-point and smooth cutoffs centred on 480 eV (HSE06 and HISS) and 540 eV (DD-r²SCAN and r²SCAN). Each charge's start came from a search of many sites, shapes and spins in r²SCAN and HSE06. HSE06 relaxed those starts. To find two states that a downhill path joins, one charge's structure is then given the other charge and relaxed. Each method relaxed both states at those spins, and followed each along the line through the minima, with closed shells kept unpolarised. Lower electronic states were searched for at both minima's structures, and not at the other points. The points take a looser SCF tolerance than the default, which moved a test's energy by under 0.2 meV. Where the carrier leaves its orbital on the defect, the difference of the two curves is extended as a straight line. Levels have Kumagai and Oba's correction (Phys. Rev. B 89, 195205), and count from that method's own band edges. The ions beyond the cell are added, as a second vibration that a point charge displaces, to the relaxation energies, Huang–Rhys factors, light, barriers and cross-sections. Cross-sections follow Alkauskas, Yan and Van de Walle (Phys. Rev. B 90, 075202), on each method's anharmonic curves. All take HSE06's electron–phonon coupling with the bands within 26 meV of the edge, uncorrected for the cell's charge, and a point charge's Sommerfeld factor at HSE06's harmonic mean mass. That analysis is by our own code. There is no spin–orbit coupling, dispersion term, vibrational entropy or narrowing of the gap by vibrations.", "lab_check": {"result": "This kind missed most of the marks that were set before it was compared with measurements. Only its levels passed. The figures are HSE06's, mostly for Si, Ge and GaN, and no gate oxide or silicon nitride was checked.", "levels": "Passed in HSE06 and DD-r²SCAN, and missed in the other two. 55 of 57 were found, and missed by 0.13 eV on average (10% of the gap), and by up to 0.67. DD-r²SCAN's missed by 0.13, HISS's by 0.18 and r²SCAN's by 0.28. Differences within a host missed by 0.14 eV, which is 90% of their mean size, though those over 0.2 eV had the right sign in 93% of pairs. The only three in oxides (Ga₂O₃ and ZnO) were all about 0.4 eV too shallow (34 to 71% of their depth). HSE06's gaps of GaN and AlN are 8% too narrow, and the other hybrids' 5 to 16% too wide. Oxides' gaps may be further off.", "relaxation_energies": "Missed. 20 were too large by 0.17 eV on average (53% of the measured mean), as an offset and not a factor, and the other hybrids' were larger still. In GaN about 0.07 eV of that comes from how the measured ones are defined. Changes within a host were good to 28%, and those over 0.1 eV had the right sign in 96% of pairs. Ten phonon energies were 37% too low, largely as they leave out the ions beyond the cell.", "light": "Missed. All 16 energies were too low, by 0.45 eV on average (17%; DD-r²SCAN's missed by 12% and HISS's by 11%) and by up to 1.3 in ZnO, though changes over 0.2 eV within a host all had the right sign. Ten widths in GaN were within 11% on average, but their order was unreliable.", "cross_sections": "Missed badly. 30 of 44 got a value. The 16 that release under three times their relaxation energy were off by a median factor of 10, and by up to 10⁵. The other 14 were off by a median factor of about 6,000, and by up to 10¹⁰ or more, nearly all too low, as were all 7 at attractive centres.", "barriers": "Missed. The cross-sections' own had a value for only 11, which missed by 0.02 eV on average, or as much as their size. Of the 16 classical barriers on the curves, 8 were under 0.1 eV, and the rest were 0.12 to 2.3 eV. So a high barrier or a small cross-section here doesn't show that the real capture is slow."}, "known_error": "A random sample, of 69 levels of 25 defects, was repeated in HSE06 in a cell about twice as large, at one k-point. In gaps over 2 eV the levels moved by 0.3% of the gap on average, the relaxation energies by 1.5% of their mean and the barriers by 5% of theirs. In narrower gaps those were 1.3%, 7% and 27%, the last mostly in a few cases. Cross-sections typically moved under twofold, but at worst by over 10⁵ (in Ge). By the later, fuller set of those repeats, about one in nine distances between the minima, and one in seven Huang–Rhys factors, moved by 10% or more. Searching 26 crossings in all coordinates changed their barriers by about 20% of their mean, and lowered 5 by over 0.1 eV. In a small cell, VASP's HSE06 repeated 172 sums of the two relaxation energies to 0.3% of their mean in the wider gaps, and to 0.5% in the narrower. In one more it ended in another electronic state, and was 55% higher. A barrier that rests on an extended curve is rough. Searching 47 defects again, with three times the random moves, found a state that was over 0.1 eV lower at 5 of their 154 stable charges (3%), all in oxides.", "definitions": "Q is the mass-weighted distance along the straight line from the higher charge's minimum (x = 0) to the lower's (x = 1). A charge's relaxation energy is its energy at the other's structure above its own minimum. Its phonon energy is from the cell's curvature along Q about that minimum, and its Huang–Rhys factor counts the phonons in its relaxation. A barrier on the curves is the least classical energy at which the two states meet, with the carrier at its band's edge. Tunnelling or a crossing off the line can make a real activation energy far lower, and a repulsive centre's field adds to it. Marcus's is (released − λ)²/4λ, for the mean relaxation energy λ, where the two are within twofold. A capture is inverted if it releases more than the final charge's relaxation energy. Light's energies are vertical ones, between the level and that band's edge. They're given where they lie in the gap and both charges keep the carrier on the defect, and don't show that it glows. A width is at half height, for a Gaussian. It takes one vibration along the line for all those in the cell, and so is narrower than they would give wherever soft and stiff ones both take part. A cross-section is for direct capture by many phonons alone, into one final structure, and is the coefficient over √(3kT/m), with the density-of-states mass. It leaves out capture through excited or hydrogen-like states, other vibrations, Auger capture and light, so a real one can be far larger. The carrier is taken to be in its band, though many oxides trap holes by themselves. A host's atom between the sites, with an empty site beside it, has sometimes just swung aside by about 1 Å, with its bonds whole. A small v is a vacancy.", "notes_with_values_in_HSE06_unless_they_name_another_method": ["Some of these results are doubtful; see the notes after them."], "band_gap_eV": {"HSE06": 5.59, "DD-r²SCAN": 6.65, "HISS": 6.62, "r²SCAN": 4.91}, "level_above_valence_band_eV": {"HSE06": 4.54, "DD-r²SCAN": 4.94, "HISS": 5.08, "r²SCAN": 3.89}, "distance_between_the_minima_u½Å": {"HSE06": 9.17, "DD-r²SCAN": 8.53, "HISS": 8.34, "r²SCAN": 9.19}, "longest_move_of_an_atom_Å": {"HSE06": 0.61, "DD-r²SCAN": 0.56, "HISS": 0.55, "r²SCAN": 0.61}, "part_of_each_relaxation_energy_from_ions_beyond_the_cell_eV": 0.2, "states": [{"charge": -1, "net_spin_μB": 2, "structure_in_HSE06": "One Os lies 0.31 Å from a 4-fold site of Al, with 5 N at 2.11 to 2.65 Å.", "relaxation_is_a_rough_one_from_an_extended_curve_in": "HISS", "relaxation_energy_eV": {"HSE06": 1.01, "DD-r²SCAN": 1.01, "HISS": 1.22, "r²SCAN": 0.9}, "phonon_energy_meV": {"HSE06": 13, "DD-r²SCAN": 12, "HISS": 13, "r²SCAN": 12}, "Huang_Rhys_factor": {"HSE06": 65.0, "DD-r²SCAN": 68.0, "HISS": 82.0, "r²SCAN": 59.0}}, {"charge": -2, "net_spin_μB": 3, "structure_in_HSE06": "One Os lies 0.34 Å from a 4-fold site of Al, with 4 N at 2.10 to 2.21 Å.", "relaxation_energy_eV": {"HSE06": 1.35, "DD-r²SCAN": 1.37, "HISS": 1.4, "r²SCAN": 1.31}, "phonon_energy_meV": {"HSE06": 15, "DD-r²SCAN": 16, "HISS": 16, "r²SCAN": 16}, "Huang_Rhys_factor": {"HSE06": 76.0, "DD-r²SCAN": 76.0, "HISS": 79.0, "r²SCAN": 72.0}}], "electron_capture": {"reaction": "Os_Al(-1) + e⁻ → Os_Al(-2)", "centre": "repulsive", "energy_released_eV": {"HSE06": 1.06, "DD-r²SCAN": 1.7, "HISS": 1.53, "r²SCAN": 1.02}, "barrier_on_the_curves_eV": {"HSE06": 0.02, "DD-r²SCAN": 0.03, "HISS": 0.0, "r²SCAN": 0.03}, "Marcus's_barrier_eV": {"HSE06": 0.0, "DD-r²SCAN": 0.06, "HISS": 0.01, "r²SCAN": 0.0}, "emitted_light_eV": {"DD-r²SCAN": 0.33, "HISS": 0.14}, "absorbed_light_that_frees_the_carrier_eV": {"HSE06": 2.06, "DD-r²SCAN": 2.71, "r²SCAN": 1.91}, "doubts_on_the_cross_section": "In HSE06, DD-r²SCAN and r²SCAN the curves cross close to the minimum at which the coupling was taken, where a coupling that is linear in the move vanishes, so the cross-section may be off tenfold or more, mostly by being too small.", "direct_multiphonon_cross_section_at_300_K_cm²": {"HSE06": 4.2e-17, "DD-r²SCAN": 2.5e-17, "r²SCAN": 4.9e-17}, "its_range_among_the_hybrids_in_decades": 0.2, "in_HSE06": {"coupling_eV_per_u½Å": 0.087, "coupling_taken_at": "Os_Al(-1)", "Sommerfeld_factor_at_300_K": 0.0077, "coefficient_at_300_K_cm³_per_s": 8.9e-10, "cross_section_cm²": {"150 K": 5.7e-18, "450 K": 9.8e-17}, "its_activation_energy_near_300_K_eV": 0.06}}, "hole_capture": {"reaction": "Os_Al(-2) + h⁺ → Os_Al(-1)", "centre": "attractive", "energy_released_eV": {"HSE06": 4.54, "DD-r²SCAN": 4.94, "HISS": 5.08, "r²SCAN": 3.89}, "barrier_rests_on_an_extended_curve_in": "HSE06, DD-r²SCAN, HISS and r²SCAN", "barrier_on_the_curves_eV": {"HSE06": "over 2.5", "DD-r²SCAN": "over 2.5", "HISS": "over 2.5", "r²SCAN": "over 2.5"}, "Marcus's_barrier_eV": {"HSE06": 2.4, "DD-r²SCAN": "over 2.5", "HISS": "over 2.5", "r²SCAN": 1.76}, "emitted_light_eV": {"HSE06": 3.53, "DD-r²SCAN": 3.94, "r²SCAN": 2.99}, "absorbed_light_that_frees_the_carrier_eV": {"DD-r²SCAN": 6.31, "HISS": 6.48}, "doubts_on_the_cross_section": "In HSE06 the capture releases over three times its relaxation energy, where one vibration gives far too little, and other routes usually take over. An attractive centre often captures much faster through its hydrogen-like states.", "direct_multiphonon_cross_section_at_300_K_cm²": {"HSE06": "under 1e-24", "DD-r²SCAN": "under 1e-24", "HISS": "under 1e-24", "r²SCAN": "under 1e-24"}, "in_HSE06": {"coupling_eV_per_u½Å": 0.042, "coupling_taken_at": "Os_Al(-1)", "Sommerfeld_factor_at_300_K": 32.0}}, "agreement_between_methods": {"the_level_lies": {"in the gap's upper half": "HSE06, DD-r²SCAN, HISS and r²SCAN"}, "the_lower_barrier_on_the_curves_is": {"the electron's": "HSE06, DD-r²SCAN, HISS and r²SCAN"}, "the_electron's_capture_is": {"not inverted": "HSE06 and r²SCAN", "inverted": "DD-r²SCAN and HISS"}, "the_hole's_capture_is": {"inverted": "HSE06, DD-r²SCAN, HISS and r²SCAN"}, "range_of_λ_among_the_hybrids_as_percent_of_its_mean": 11}, "atoms_in_HSE06": {"orbital_that_takes_the_carrier": "By Löwdin's projections at x = 0.5 and one k-point, which can make like atoms differ, it has 57% on Os1 (mostly d) and 9% on N4 (mostly p), and 2% on the half of the atoms that is furthest from the defect.", "bonds_and_near_distances_that_change_most_Å_from_-1_to_-2": ["N5–Os1 2.646 → 3.453", "N1–Os1 2.110 → 2.212", "N2–Os1 2.116 → 2.211", "N3–Os1 2.118 → 2.213", "Al1–N5 1.964 → 1.880", "Al2–N6 1.911 → 1.990"], "columns": "atom | place at x = 0, in Å from the defect's middle | move to x = 1, in Å | moments at x = 0 and 1, in μB | Bader charges likewise", "nearest_atoms": ["Os1 | 0.00 0.00 0.00 | 0.00 -0.02 0.61 | 1.31 1.92 | 0.72 0.25", "N1 | 0.00 2.08 -0.33 | 0.00 -0.14 -0.08 | 0.09 0.09 | -2.25 -2.29", "N2 | 1.80 -1.07 -0.33 | -0.10 0.07 -0.09 | 0.10 0.09 | -2.25 -2.29", "N3 | -1.80 -1.07 -0.33 | 0.10 0.07 -0.09 | 0.10 0.09 | -2.26 -2.29", "N4 | 0.00 -0.02 2.17 | 0.00 0.00 0.54 | 0.02 0.08 | -2.21 -2.30", "N5 | 0.00 -0.02 -2.65 | 0.00 0.00 -0.20 | 0.00 0.01 | -2.43 -2.49", "Al1 | 0.00 -0.02 -4.61 | 0.00 0.00 -0.12 | 0.00 0.00 | 2.48 2.48", "Al2 | 0.00 -0.02 5.26 | 0.00 0.00 -0.14 | 0.00 0.01 | 2.48 2.49", "N6 | 0.00 -0.02 7.17 | 0.00 0.00 -0.07 | 0.00 0.00 | -2.48 -2.48"]}, "curves_in_HSE06": {"columns": "x | Q in u½Å | the cell's energy in eV above its own minimum, of Os_Al(-1) | of Os_Al(-2). Brackets mark a point that the curve leaves out, as one charge's electrons are changing their state there or before it, and a dash one that wasn't obtained.", "points": ["-0.80 | -7.36 | 2.652 | –", "-0.65 | -5.94 | 1.454 | (3.502)", "-0.47 | -4.35 | 0.636 | (2.651)", "-0.35 | -3.21 | 0.296 | 2.123", "0.00 | 0.00 | 0.000 | 1.146", "0.17 | 1.53 | 0.035 | 0.862", "0.33 | 3.06 | 0.119 | 0.627", "0.50 | 4.59 | 0.239 | 0.409", "0.67 | 6.12 | 0.410 | 0.210", "0.83 | 7.64 | 0.658 | 0.060", "1.00 | 9.17 | (0.807) | 0.000", "1.26 | 11.58 | (1.311) | 0.187", "1.46 | 13.40 | (1.997) | 0.623", "1.67 | 15.35 | (3.070) | 1.424", "1.88 | 17.29 | (4.558) | 2.648"]}, "host_crystal": {"primitive_cell_Å": ["3.1071 0.0000 0.0000", "-1.5536 2.6908 0.0000", "0.0000 0.0000 4.9789"], "supercell_matrix": [[-4, 0, 0], [1, -2, 2], [2, 5, 0]], "nearest_image_Å": 12.4, "means_over_directions_in_r²SCAN": {"optical_permittivity": 4.24, "static_permittivity": 8.23, "mean_longitudinal_optical_phonon_meV": 113}, "masses_of_one_band_and_valley_in_HSE06": {"electron": {"density_of_states": 0.3, "harmonic_mean": 0.3}, "hole": {"density_of_states": 1.6, "harmonic_mean": 0.64}}}, "notes_on_the_results": {"notes_with_values_in_HSE06_unless_they_name_another_method": ["At the other charge's structure Os_Al(-1) has a lower electronic state than the one whose values are given: by 0.06 eV in HSE06 (net spin 4 μB) and 0.16 eV in DD-r²SCAN (net spin 4 μB).", "When the lowest Os_Al(-2) was given a hole, it relaxed to a state 0.27 eV above the lowest Os_Al(-1).", "In HSE06, DD-r²SCAN and r²SCAN the carrier changes its orbital on the defect between the minima. The curves keep to one orbital, so barriers beyond that change are less sure.", "In HSE06 and r²SCAN an atom moves by over 0.6 Å, so one straight vibration describes the change only roughly."]}, "run_times": ["HSE06 relaxation and search for lower electronic states in our DFT code, 4 runs (160 atoms): 21 to 49 s each on one H100.", "HSE06 in our DFT code: both charges' relaxations, the points of both curves, and the searches for lower electronic states (160 atoms): 242 s on one H100.", "HSE06 relaxation of the perfect supercell, and band edges in the primitive cell, in our DFT code (160 atoms): 16 s on one H200.", "HSE06 electron–phonon couplings with the band edges in our DFT code (160 atoms): 108 s on one H100.", "DD-r²SCAN in our DFT code: both charges' relaxations, the points of both curves, and the searches for lower electronic states (160 atoms): 303 s on one H100.", "DD-r²SCAN relaxation of the perfect supercell, and band edges in the primitive cell, in our DFT code (160 atoms): 15 s on one H200.", "HISS in our DFT code: both charges' relaxations, the points of both curves, and the searches for lower electronic states (160 atoms): 223 s on one H100.", "HISS relaxation of the perfect supercell, and band edges in the primitive cell, in our DFT code (160 atoms): 34 s on one H200.", "r²SCAN in our DFT code: both charges' relaxations, the points of both curves, and the searches for lower electronic states (160 atoms): 562 s on 32 vCPUs (AMD EPYC).", "r²SCAN relaxation of the perfect supercell, and band edges in the primitive cell, in our DFT code (160 atoms): 20 s on one H200."]}